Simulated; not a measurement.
{"formula": "Li2Y2PaS6", "space_group": "C2/m", "property": "relaxed structure and formation energy", "method": {"name": "r²SCAN", "program": "dft", "known_error": "On compounds of Pa to Cm in our tests, with or without rVV10, it missed over 50 measured formation enthalpies by 0.07 to 0.08 eV per atom and 147 volumes by 2.2% on average. Its competing phases and elements may have used any of our builds. Put on one zero, their energies agreed within 0.13 meV per atom in nine of ten, but about one magnetic run in fifty ended in another state."}, "notes": ["A learned potential took the relaxation's first steps, and DFT finished it. No distortion of lower symmetry was looked for, except any that an order of spins or orbitals brings, so the crystal may be unstable against one.", "The values with spin–orbit coupling rest on a further run, with no atom moved and the spins started along c. All the others leave it out. With Pa to Cm we haven't tested the coupling's effect on the formation energy against measurement, and it can differ much between functionals and between programs.", "The hull is built from a list of measured and predicted phases of these elements, in the same method. Most of those were relaxed by a learned potential and then loosely by DFT, which in a few left the potential's cell as it was.", "In our tests the cohesive energies of 22 transition metals missed by 0.4 eV per atom on average, and a compound carries its elements' errors in proportion.", "In our tests the cohesive energies of Th to Cm missed by up to 1 eV per atom.", "A label such as S1 counts that element's sites, in the structure's order.", "The formation energy is relative to bcc Li, hcp Y (ferromagnetic in r²SCAN, unlike the real metal; the moments lower that metal by about 40 meV per Y atom), tetragonal Pa and orthorhombic S₈.", "Our list of phases has no other structure of this formula, so none was compared.", "Few compounds of Pa have been made, so a missing competing phase is likelier than usual.", "A partly filled 5f shell has several states in r²SCAN, and a calculation can end in one that is up to 0.1 eV per atom above the lowest, with another gap and another ranking of the magnetic orders.", "The moments on protactinium are the spins alone, without the orbital moment, which opposes the spin and is usually as large or larger. The real moments on protactinium, and their order, may be quite different, or they may vanish.", "Protactinium has no stable isotope, so this crystal is radioactive.", "With spin–orbit coupling a gap in r²SCAN is usually too narrow, so it needn't be nearer the real one than the gap without.", "r²SCAN can choose the wrong magnetic order, or give one to a crystal that really has none."], "caution": "Some of these results are doubtful; see the notes after them.", "values": {"formation_energy_eV_per_atom": -2.033, "energy_above_hull_meV_per_atom": 33, "cohesive_energy_eV_per_atom": 5.26, "band_gap_eV": 0.49, "gap_is_direct": false, "least_direct_gap_eV": 0.52, "density_g_per_cm3": 4.05, "volume_Å3_per_atom": 22.93, "magnetic_order": "ferromagnetic", "kind_of_order_is_decided_in_this_method": false, "net_moment_μB_per_formula_unit": 1.0, "formation_energy_with_spin_orbit_eV_per_atom": -2.033, "band_gap_with_spin_orbit_eV": 0.36, "dimensions_of_bonding": 3, "is_polar": false, "nearest_neighbours_Å": {"Pa–S": 2.7, "Y–S": 2.72, "Li–S": 2.73}, "neighbours": {"Li": "6 S (2 at 2.73, 2 at 2.75 and 2 at 2.81 Å) [LiS₆ octahedron, angles 86 to 93°]", "Y": "6 S (2 at 2.72, 2 at 2.75 and 2 at 2.77 Å) [YS₆ octahedron, angles 86 to 95°]", "Pa": "6 S (2 at 2.70 and 4 at 2.75 Å) [PaS₆ octahedron, angles 85 to 95°]", "S1": "1 Pa at 2.70 Å, 2 Y at 2.75 Å and 2 Li at 2.81 Å", "S2": "2 Y at 2.72 and 2.77 Å, 2 Li at 2.73 and 2.75 Å and 1 Pa at 2.75 Å"}, "shortest_distances_of_other_pairs_Å": {"Li–Y": 3.81, "Li–Pa": 3.86, "Li–Li": 3.92, "Y–Y": 3.92, "Y–Pa": 3.96}, "lowest_mixture_of_other_formulas": [{"formula": "LiYS2", "space_group": "R-3m", "share_of_atoms": 0.69, "formation_energy_eV_per_atom": -2.123, "structure_is_from": "the Materials Project"}, {"formula": "LiPa8S17", "space_group": "C2/m", "share_of_atoms": 0.242, "formation_energy_eV_per_atom": -1.899, "structure_is_by_analogy": true}, {"formula": "Pa7S12", "space_group": "P-6", "share_of_atoms": 0.044, "formation_energy_eV_per_atom": -1.924, "structure_is_by_analogy": true}, {"formula": "Y2S3", "space_group": "Ia-3", "share_of_atoms": 0.023, "formation_energy_eV_per_atom": -2.408, "structure_is_by_analogy": true}], "energy_above_that_mixture_meV_per_atom": 33}, "structure": {"cell": {"a": 6.891, "b": 11.912, "c": 6.556, "beta": 110.35}, "sites": [["Li", "4g", 0, 0.1719, 0], ["Y", "4h", 0, 0.3354, 0.5], ["Pa", "2c", 0, 0, 0.5], ["S", "4i", 0.2453, 0, 0.2558], ["S", "8j", 0.2425, 0.1696, 0.7437]], "relaxed_in": "r²SCAN", "before_relaxation": {"source": "a calculated one from the Alexandria database", "space_group": "C2/m", "cell": {"a": 6.87, "b": 11.845, "c": 6.571, "beta": 110.23}, "sites": [["Li", "4g", 0, 0.1696, 0], ["Y", "4h", 0, 0.3351, 0.5], ["Pa", "2c", 0, 0, 0.5], ["S", "4i", 0.2416, 0, 0.2545], ["S", "8j", 0.2417, 0.1676, 0.7453]]}}, "notes_on_the_results": {"notes": ["Through its 6 S, Li shares edges with 3 Li, 4 Y and 2 Pa, and corners with 4 Y and 2 Pa. Through its 6 S, Y shares edges with 4 Li, 3 Y and 3 Pa, and corners with 4 Li. Through its 6 S, Pa shares edges with 4 Li and 6 Y, and corners with 4 Li.", "The Y₂S₃ in the mixture lies 9 meV per atom below a measured form, which is in space group P2_1/m (COD 4030479).", "The magnetic order is undecided, since the lowest states are too close to rank with confidence.", "The gap depends on the order: in r²SCAN and on the same k-points, another state, with opposed spins and no net moment, has a gap that is 0.06 eV wider.", "The band gap is indirect, from Γ to the zone-boundary point k = (0.5, 0.5, −0.5). Both edges of the gap belong to the majority spin. The least direct gap within one spin lies at the zone-boundary point k = (0, 1, 0). r²SCAN puts the filled 5f levels of protactinium too high and the empty ones too low, so the real gap may be much wider than r²SCAN's. Here k is in the reciprocal axes of the conventional cell.", "Spin–orbit coupling changes the gap by at most a third, and on average narrows the direct gaps by under a third of the least one, so the bands are taken not to be inverted by it."]}, "run_times": {"relaxation_and_ground_state": ["The learned potential PET-MAD, first guess at the structure, which DFT may not use (11 atoms): 14 s on 4 vCPUs (AMD EPYC).", "r²SCAN single point, 4 runs (11 atoms): from 7 s (60 k-points, light settings) to 15 s (4×4×4 k-mesh, spin-polarised, light settings) on 4 vCPUs (Intel Xeon), summing to 52 s.", "r²SCAN single point, 10 runs (spin-polarised): from 10 s (22 atoms, 32 k-points, light settings) to 23 s (22 atoms, 96 k-points) on 16 vCPUs (Intel Xeon), summing to 2.5 min.", "r²SCAN relaxation (11 atoms, 100 k-points, spin-polarised, 6 steps): 20 s on 16 vCPUs (Intel Xeon).", "r²SCAN single point with band energies, 2 runs (11 atoms, 192 k-points, spin-polarised): 16 s (bands at 18 k-points) and 29 s (bands at 150 k-points) on 16 vCPUs (Intel Xeon).", "r²SCAN single point with band energies (11 atoms, 60 k-points, bands at 13 k-points, spin-polarised): 28 s on 4 vCPUs (Intel Xeon).", "r²SCAN+SOC single point with band energies, 2 runs (11 atoms, 60 k-points): 14 s (bands at 13 k-points) and 24 s (with a search for the band edges over many further k-points) on 16 vCPUs.", "Together these used 74 vCPU-minutes."]}}